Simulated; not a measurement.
{"formula": "Ba2Au7As", "space_group": "P-4m2", "property": "optical response and colour of a metal", "method": {"name": "r²SCAN", "program": "dft", "known_error": "In our tests on 21 metals, its reflectance near 633 nm missed the measured one by 4 percentage points in the median, but by 19 to 28 in copper, TiN and AuAl₂, and in an earlier test by 38 in VN."}, "notes": ["The spectrum is that of independent particles, without local fields or spin–orbit coupling. The free electrons' damping isn't calculated, but taken as 0.1 eV. The transitions between bands are smeared by 0.1 eV, and their lifetimes, which would smooth peaks and dips, are left out.", "A reflectance is a flat surface's at normal incidence, and the colour is that of its mirror reflection in daylight. They and ε are means over polarisations. The film is free-standing and has that mean ε, and the sunlight is AM1.5G. The sphere is far smaller than the wavelength, and a value for a range is a mean over photon energy.", "r²SCAN puts the filled d bands of Au too high, so any transitions from them begin too low, in a true metal by some tenths of an eV.", "The lowest plasmon is taken as the first energy at which ε₁ rises through zero with an ε₂ under 2, or under 5 if that zero is sharp."], "values": {"unscreened_plasma_energy_of_free_electrons_eV": 2.71, "least_unscreened_plasma_energy_over_polarisations_eV": 2.09, "polarisation_of_plasmon_and_onset": "across c", "lowest_plasmon_eV": null, "interband_onset_eV": null, "reflectance_percent": {"450 nm": 53, "550 nm": 55, "633 nm": 57, "650 nm": 57}, "permittivity_at_633_nm": {"ε1": -3.1, "ε2": 19}, "interband_ε2": {"0.5 eV": 52, "0.75 eV": 41, "1 eV": 25, "1.25 eV": 31, "1.5 eV": 30, "2 eV": 18, "3 eV": 8.6, "5 eV": 5.1}, "plasmonic_quality_−ε1/ε2_at_633_nm": 0.16, "colour_CIELAB": {"L*": 79, "a*": 0, "b*": 3, "C*": 3}, "sunlight_absorbed_by_an_opaque_piece_percent": 44, "daylight_through_a_10_nm_film_percent": 27, "width_of_hyperbolic_range_eV": 0.0, "absorption_of_a_small_sphere_in_water_um2_per_um3": {"400 to 700 nm": 21, "700 to 1350 nm": 5.1}, "mean_interband_ε2_from_800_to_2500_nm": 35}, "structure": {"cell": {"a": 4.851, "c": 10.429}, "sites": [["Ba", "2g", 0, 0.5, 0.2457], ["Au", "1a", 0, 0, 0], ["Au", "1b", 0.5, 0.5, 0], ["Au", "1c", 0.5, 0.5, 0.5], ["Au", "2g", 0, 0.5, 0.6074], ["Au", "2g", 0, 0.5, 0.8674], ["As", "1d", 0, 0, 0.5]], "relaxed_in": "r²SCAN", "starting_structure": "a calculated one from the Alexandria database"}, "ground_state": {"method": "r²SCAN", "program": "dft", "energy_above_hull_meV_per_atom": 107, "magnetic_order": "none"}, "notes_on_the_results": {"notes": ["The free electrons' plasma energy is 2.71 eV (3.0 across c and 2.1 along c). The plasmon is given for light polarised across c, where the crystal conducts best. That polarisation's ε₁ first rises through zero at 0.36 eV, but with an ε₂ of 65 that is too damped to count as a plasmon. That polarisation has no plasmon up to 20 eV.", "Up to 8 eV, the mean ε₂ of the transitions between bands has local peaks of 54 at 0.6 eV and 35 at 1.4 eV. For light polarised across c, the ε₂ of the transitions between bands is already over 1 at 0.3 eV, the lowest energy that is looked at, so no onset is given.", "At 633 nm, by axis, ε is −7.0 + 19i across c and 4.7 + 19i along c. Depending on the polarisation, it reflects 61% across c and 50% along c, a contrast of 11 points.", "The absorption of a small sphere of it in water has no strong, clear peak between 0.5 and 5 eV, but rises to 66 μm² per μm³ by 5 eV. The sphere's plasmon needs ε₁ near −3.5 and a small ε₂.", "From 3.11 eV to 6.31 eV, ε₁ is negative for one polarisation and positive for another, and that is the widest of several such stretches. But to count as hyperbolic it has to be larger in size than ε₂ in both, and no such range is 0.05 eV wide. Within that stretch it comes nearest at 4.16 eV, where ε is −2.0 + 5.6i across c and 2.5 + 5.0i along c."]}, "run_times": {"this_property": ["r²SCAN single point with independent-particle optics (10 atoms, 294 k-points, 147-point k-mesh for the optics, 164 bands, k·p interpolation between the k-points): 69 s on 4 vCPUs (AMD EPYC)."]}}